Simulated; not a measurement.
{"material": "InSb/CdTe on InSb(110)", "family": "junctions between semiconductors of different families", "design": {"substrate": "InSb", "face": "110", "first": "InSb", "second": "CdTe"}, "junction": "InSb/CdTe on InSb(110)", "substrate": "InSb", "face": "110", "method": "VASP. Each layer is strained to the substrate's lattice and relaxed in r²SCAN+rVV10. Its band edges are HSE06's, plus the shift that spin–orbit coupling gives the valence edge in r²SCAN. A superlattice of the two, relaxed in r²SCAN, lines them up. An alloy's conduction edge is the centre of its lowest unfolded valley.", "check_against_measurements": {"summary": "Against 14 measured junctions between families, the barrier for holes missed by 0.38 eV on average and by up to 0.75. Ten have germanium or its tin alloy as one side, six of them from one laboratory, and all ten steps came out too large in size. Only two join a III–V to a II–VI, and both came out about 0.2 eV too small. The other two, with silicon and copper chloride, came out 0.6 eV too small, and silicon-rich layers were left out of these rules after that was seen. Ten were measured on (001), where the offset depends on the interface's make-up, and all were calculated on (110). Barriers for electrons missed by 0.34 on average, their changes were no better than predicting none, and the gaps weren't scored.", "properties": {"barrier for holes": {"bar": "missed, with values 0.38 eV off on average against a bar of 0.34, though its error in a change is 0.17 where predicting no change has 0.49", "least_change_taken_as_resolved": "0.65 eV"}}, "failed": {"barrier for electrons": "an error in a change of 0.34 eV, against a bar of 0.17 and 0.33 for predicting no change"}}, "limits": "The atoms are at rest and the interfaces abrupt. Each layer is taken as coherent and uniform, whether or not it could be grown so. This method's gaps are mostly too small, by up to about 0.3 eV in cubic III–V compounds, 0.5 in cubic II–VI ones and 0.9 in ZnO, so it can close a narrow gap that is really open. Real interfaces between families mix and dope each other, which is left out.", "definition": "A barrier is the step in energy that a carrier meets in passing from the first layer into the second, as the mean of the superlattice's two interfaces. For electrons it is the second layer's conduction edge less the first's, and for holes the first layer's valence edge less the second's.", "barriers_eV": {"HSE06": {"electrons": 0.482, "holes": 0.742}, "HSE06 with spin–orbit coupling": {"electrons": 0.482, "holes": 0.708}}, "alignment_as_calculated": "of type I, with both carriers in the first layer, though its smaller barrier is near enough to zero for the method's error to change the type", "first_layer": {"material": "InSb", "cell": "four atoms", "unstrained_a_by_Vegards_law_A": 6.527, "mean_strain_in_plane_percent": 0.0, "strain_along_growth_axis_percent": 0.0, "mean_tensile_stress_in_plane_GPa": 0.0, "mean_bond_lengths_A": {"In–Sb": 2.826}, "band_gap_eV": {"HSE06": 0.308, "HSE06 with spin–orbit coupling": 0.077}, "HSE06_valleys_above_conduction_edge_eV": {"Γ": [-0.0], "L": [0.74, 0.74, 0.74, 0.74], "Δ": [1.42, 1.42, 1.42], "X": [1.55, 1.55, 1.55]}, "r2SCAN_splitting_of_top_two_valence_bands_eV": 0.0, "structure_before_relaxing": {"cell_A": [[4.615, 0.0, 0.0], [0.0, 6.527, 0.0], [0.0, 0.0, 4.615]], "symbols": ["In", "Sb", "In", "Sb"], "positions_A": [[0.0, 0.0, 1.154], [0.0, 1.632, 3.461], [2.308, 3.264, 3.461], [2.308, 4.895, 1.154]]}, "structure_after_relaxing": {"cell_A": [[4.615, 0.0, 0.0], [0.0, 6.527, 0.0], [0.0, 0.0, 4.615]], "symbols": ["In", "Sb", "In", "Sb"], "positions_A": [[0.0, 0.0, 1.154], [0.0, 1.632, 3.461], [2.308, 3.264, 3.461], [2.308, 4.895, 1.154]]}}, "second_layer": {"material": "CdTe", "cell": "four atoms", "unstrained_a_by_Vegards_law_A": 6.528, "mean_strain_in_plane_percent": -0.02, "strain_along_growth_axis_percent": 0.01, "mean_tensile_stress_in_plane_GPa": -0.0, "mean_bond_lengths_A": {"Cd–Te": 2.827}, "band_gap_eV": {"HSE06": 1.532, "HSE06 with spin–orbit coupling": 1.267}, "HSE06_valleys_above_conduction_edge_eV": {"Γ": [-0.0], "L": [1.07, 1.07, 1.07, 1.07], "X": [1.78, 1.78, 1.78], "Δ": [1.79, 1.79, 1.79]}, "r2SCAN_splitting_of_top_two_valence_bands_eV": 0.001, "structure_before_relaxing": {"cell_A": [[4.615, 0.0, 0.0], [0.0, 6.527, 0.0], [0.0, 0.0, 4.616]], "symbols": ["Cd", "Te", "Cd", "Te"], "positions_A": [[0.0, 0.0, 1.154], [0.0, 1.632, 3.462], [2.308, 3.264, 3.462], [2.308, 4.895, 1.154]]}, "structure_after_relaxing": {"cell_A": [[4.615, 0.0, 0.0], [0.0, 6.527, 0.0], [0.0, 0.0, 4.616]], "symbols": ["Cd", "Te", "Cd", "Te"], "positions_A": [[0.0, 0.0, 1.154], [0.0, 1.632, 3.462], [2.308, 3.264, 3.462], [2.308, 4.895, 1.154]]}}, "superlattice_before_relaxing": {"cell_A": [[4.615, 0.0, 0.0], [0.0, 6.527, 0.0], [0.0, 0.0, 36.927]], "symbols": ["In", "Sb", "In", "Sb", "In", "Sb", "In", "Sb", "In", "Sb", "In", "Sb", "In", "Sb", "In", "Sb", "Cd", "Te", "Cd", "Te", "Cd", "Te", "Cd", "Te", "Cd", "Te", "Cd", "Te", "Cd", "Te", "Cd", "Te"], "positions_A": [[0.0, 0.0, 1.154], [0.0, 1.632, 3.461], [2.308, 3.264, 3.461], [2.308, 4.895, 1.154], [0.0, 0.0, 5.769], [0.0, 1.632, 8.077], [2.308, 3.264, 8.077], [2.308, 4.895, 5.769], [0.0, 0.0, 10.384], [0.0, 1.632, 12.692], [2.308, 3.264, 12.692], [2.308, 4.895, 10.384], [0.0, 0.0, 15.0], [0.0, 1.632, 17.307], [2.308, 3.264, 17.307], [2.308, 4.895, 15.0], [0.0, 0.0, 19.615], [0.0, 1.632, 21.923], [2.308, 3.264, 21.923], [2.308, 4.895, 19.615], [0.0, 0.0, 24.232], [0.0, 1.632, 26.54], [2.308, 3.264, 26.54], [2.308, 4.895, 24.232], [0.0, 0.0, 28.848], [0.0, 1.632, 31.156], [2.308, 3.264, 31.156], [2.308, 4.895, 28.848], [0.0, 0.0, 33.465], [0.0, 1.632, 35.773], [2.308, 3.264, 35.773], [2.308, 4.895, 33.465]]}, "superlattice_after_relaxing": {"cell_A": [[4.615, 0.0, 0.0], [0.0, 6.527, 0.0], [0.0, 0.0, 36.927]], "symbols": ["In", "Sb", "In", "Sb", "In", "Sb", "In", "Sb", "In", "Sb", "In", "Sb", "In", "Sb", "In", "Sb", "Cd", "Te", "Cd", "Te", "Cd", "Te", "Cd", "Te", "Cd", "Te", "Cd", "Te", "Cd", "Te", "Cd", "Te"], "positions_A": [[-0.0, -0.015, 1.235], [-0.0, 1.716, 3.461], [2.308, 3.348, 3.462], [2.308, 4.917, 1.125], [-0.0, 0.067, 5.762], [0.0, 1.695, 8.072], [2.308, 3.327, 8.081], [2.308, 4.963, 5.777], [0.0, 0.063, 10.38], [0.0, 1.699, 12.684], [2.308, 3.331, 12.699], [2.308, 4.959, 10.389], [0.0, 0.084, 14.999], [0.0, 1.653, 17.336], [2.308, 3.248, 17.226], [2.308, 4.98, 15.0], [-0.0, -0.005, 19.563], [0.0, 1.555, 21.931], [2.308, 3.185, 21.926], [2.308, 4.84, 19.617], [0.0, -0.058, 24.243], [-0.0, 1.58, 26.545], [2.308, 3.212, 26.536], [2.308, 4.836, 24.222], [-0.0, -0.051, 28.852], [0.0, 1.572, 31.166], [2.308, 3.205, 31.145], [2.308, 4.844, 28.843], [0.0, -0.078, 33.462], [-0.0, 1.576, 35.771], [2.308, 3.258, 35.825], [2.308, 4.819, 33.457]]}, "run_times": ["r²SCAN+rVV10 relaxation of a strained layer in VASP, 2 runs (4 atoms): 97 to 134 s each on 16 vCPUs (AMD EPYC, Intel Xeon).", "r²SCAN and HSE06 levels of a strained layer in VASP, 2 runs (4 atoms): 180 to 279 s each on 16 vCPUs (AMD EPYC, Intel Xeon).", "r²SCAN levels of a strained layer, without and with spin–orbit coupling, in VASP, 2 runs (4 atoms): 91 to 103 s each on 16 vCPUs (AMD EPYC).", "r²SCAN relaxation of the superlattice in VASP (32 atoms): 1,326 s on 16 vCPUs (AMD EPYC)."]}